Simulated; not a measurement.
{"formula": "Zr3MnCo7Ir", "space_group": "R3m", "property": "magnetic ground state among collinear orders", "method": {"name": "r²SCAN", "program": "dft", "known_error": "On metals of V to Ni other than oxides and halides in our tests, it told rightly whether a magnet has a net moment or is an antiferromagnet in 82 of 96, made strong magnets' net moments 14% too large on average, and gave moments to 13 of 22 that have no magnetic order. Its competing phases and elements may have used any of our builds. Put on one zero, their energies agreed within 0.13 meV per atom in nine of ten, but about one magnetic run in fifty ended in another state."}, "notes": ["The moments are spins alone, and a site's is that within a sphere whose radius is about 0.4 of its atom's shortest bond.", "A label such as Zr1 counts that element's sites, in the structure's order.", "The values with spin–orbit coupling rest on a further run, with no atom moved and the spins started along c. All the others leave it out.", "Moments that are too large can reverse the polarisation's sign, as they do in iron.", "r²SCAN puts the magnetic metals Cr, Fe and Co too low in energy beside many of their compounds, so one that has been made can seem unstable, most of all where that element is among its competing phases.", "In our tests r²SCAN made most magnetic metals' net moments too large, a few by over half. A weak moment can be several times too large, and even a large one may not be real."], "caution": "Some of these results are doubtful; see the notes after them.", "values": {"magnetic_order": "ferromagnetic", "kind_of_order_is_decided_in_this_method": true, "net_moment_μB_per_formula_unit": 12.69, "magnetisation_T": 0.89, "site_moments_μB": {"Zr1": -0.2, "Zr2": -0.36, "Zr3": -0.38, "Mn": 3.97, "Co1": 1.43, "Co2": 1.57, "Co3": 1.51, "Ir": 0.39}, "spin_polarisation_at_fermi_level_percent": -31, "with_spin_orbit": {"sizes_of_spin_moments_μB": {"Zr": {"from": 0.2, "to": 0.38}, "Mn": 3.97, "Co": {"from": 1.45, "to": 1.58}, "Ir": 0.4}, "net_spin_moment_μB_per_formula_unit": 12.78}, "without_it_on_the_same_k_points": {"sizes_of_spin_moments_μB": {"Zr": {"from": 0.2, "to": 0.38}, "Mn": 3.97, "Co": {"from": 1.46, "to": 1.58}, "Ir": 0.41}, "net_spin_moment_μB_per_formula_unit": 12.83}, "list_of_orders": [{"order": "parallel spins", "energy_meV_per_magnetic_atom": 0}, {"order": "spins opposed in none of the Co1–Co3 pairs at 2.43 Å, none of the Co1–Co2 pairs at 2.43 Å, none of the Co2–Mn pairs at 2.90 Å and all of the Co3–Mn pairs at 2.94 Å", "energy_meV_per_magnetic_atom": 23}, {"order": "spins opposed in all of the Co1–Co3 pairs at 2.43 Å, none of the Co1–Co2 pairs at 2.43 Å, none of the Co2–Mn pairs at 2.90 Å and none of the Co3–Mn pairs at 2.94 Å", "energy_meV_per_magnetic_atom": 31}]}, "structure": {"cell": {"a": 4.865, "c": 24.43}, "sites": [["Zr", "3a", 0, 0, 0], ["Zr", "3a", 0, 0, 0.1276], ["Zr", "3a", 0, 0, 0.5098], ["Mn", "3a", 0, 0, 0.6297], ["Co", "3a", 0, 0, 0.8171], ["Co", "9b", 0.1652, 0.8348, 0.8987], ["Co", "9b", 0.1682, 0.8318, 0.4025], ["Ir", "3a", 0, 0, 0.3171]], "relaxed_in": "r²SCAN", "starting_structure": "a calculated one, made by putting other elements into a structure from the Materials Project or the Crystallography Open Database and relaxing it with the learned potential PET-OMat"}, "ground_state": {"method": "r²SCAN", "program": "dft", "energy_above_hull_meV_per_atom": 52}, "notes_on_the_results": {"notes": ["By their coarse meshes of k-points, the list's energies can be several meV off.", "The polarisation is averaged over about 0.1 eV, and is negative since it favours the minority spin.", "The opposed moments on Zr are too small to count in the order's name, and over 0.5 μB they would make it ferrimagnetic.", "This is the lowest state found from 19 collinear starts. The list's distances and energies, per Mn or Co atom, are from rougher runs with fewer k-points, on the structure relaxed from parallel spins. With the two compared states relaxed and with the full k-points, the best other state lies 20 meV per Mn or Co atom higher. The list leaves out further states, from +37 up."]}}